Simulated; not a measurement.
{"formula": "SrBiSbO6", "space_group": "P-31c", "property": "lattice thermal conductivity", "of": {"temperature_K": 600}, "method": {"name": "the phonons' Boltzmann equation with three-phonon, four-phonon and isotope scattering, and wave-like tunnelling between branches, on forces from r²SCAN", "program": "The DFT code, phono3py 4.13 and FourPhonon 1.3, with our own scripts for the force constants", "known_error": "In our test of r²SCAN near 300 K on 44 crystals that are bonded in three dimensions, it lay typically 13% above single crystals' measured values and 50% above polycrystals', and one in ten was off by a factor of 2."}, "notes": ["Bi and Sb are ordered here on sites with like surroundings, over which a real sample may mix them at random. The conductivity is the ordered model's. Scattering by disorder is left out, so the disordered alloy's may be several times lower, above all where it mixes unlike masses.", "The conductivity is a mean over directions, for the perfect lattice as it is at 0 K, whether or not that survives to this temperature.", "The force constants were fitted to the forces in 78 randomly displaced supercells, with Born charges found by perturbation theory with r²SCAN.", "The strongest bonds set the cubic forces' share, which says little of a loosely held atom.", "The carriers' medians are weighted by the heat that each mode carries, and that of the free path needn't be the product of the other two. These medians follow whichever modes still carry the heat, so more scattering can raise them.", "The carriers' speed along a direction is only its part that way, and the figures that name no direction are of the mean.", "Branches are counted from the lowest at each wavevector.", "The phonons' mesh has 405 wavevectors, and a listed mode's share of the heat is that of all its equivalent wavevectors together. The modes nearest Γ also stand for the longer waves that the mesh misses, so their shares, and those of the lowest frequencies, depend on the mesh.", "Tunnelling between branches is in the conductivity, and is left out of the shares of the heat and of the medians.", "Wavevectors q are in the reciprocal axes of the conventional cell.", "The vibrations are calculated without spin–orbit coupling, which can shift them with such heavy atoms.", "The remaining notes are on the crystal's structure and ground state.", "The gap in r²SCAN is typically 20 to 30% too narrow, by our tests."], "caution": "Some of these results are doubtful; see the notes after them.", "values": {"conductivity_W_per_m_K": 3.2, "conductivity_by_axis_W_per_m_K": {"a": 4.0, "b": 4.0, "c": 1.8}, "isotopically_pure_conductivity_W_per_m_K": 3.2, "conductivity_in_100_nm_grains_W_per_m_K": 2.5, "conductivity_by_axis_within_one_100_nm_grain_W_per_m_K": {"a": 3.1, "b": 3.1, "c": 1.4}, "frequency_below_which_heat_is_carried_in_100_nm_grains_cm-1": {"50%": 66, "90%": 189}, "percent_of_heat_by_the_lowest_three_branches_in_100_nm_grains": 49, "lattice_thermal_diffusivity_mm2_per_s": 1.3, "isochoric_heat_capacity_MJ_per_m3_K": 2.52, "heat_carriers": {"median_free_path_nm": 19, "median_speed_km_per_s": 2.5, "median_lifetime_ps": 7.1, "percent_of_heat_capacity_that_carries_half_the_heat": 1.0}, "heat_carriers_along_the_best_direction": {"median_speed_km_per_s": 2.1, "median_lifetime_ps": 7.1, "percent_of_heat_capacity_that_carries_half_the_heat": 0.57}, "heat_carriers_along_the_worst_direction": {"median_speed_km_per_s": 1.6, "median_lifetime_ps": 8.3, "percent_of_heat_capacity_that_carries_half_the_heat": 0.51}, "frequency_below_which_heat_is_carried_cm-1": {"50%": 57, "90%": 146}, "percent_of_heat_by_frequency_cm-1": {"0 to 50": 44, "50 to 100": 40, "100 to 150": 6, "150 to 200": 2, "200 to 250": 2, "250 to 300": 1, "over 300": 4}, "percent_of_heat_by_branch": {"1": 16, "2": 17, "3": 22, "4": 6, "5": 12, "6": 11, "7 to 54": 15}, "modes_that_carry_the_most_heat": [{"branch": 3, "at": "q = (1/9, 0, 0)", "equivalent_wavevectors": 6, "frequency_cm-1": 45, "speed_km_per_s": 5.6, "lifetime_ps": 19, "percent_of_heat": 8.8}, {"branch": 3, "at": "q = (1/9, 0, 1/5)", "equivalent_wavevectors": 12, "frequency_cm-1": 50, "speed_km_per_s": 5.1, "lifetime_ps": 8.0, "percent_of_heat": 5.0}, {"branch": 1, "at": "q = (1/9, 0, 1/5)", "equivalent_wavevectors": 12, "frequency_cm-1": 24, "speed_km_per_s": 2.5, "lifetime_ps": 26, "percent_of_heat": 3.7}, {"branch": 2, "at": "q = (1/9, 0, 1/5)", "equivalent_wavevectors": 12, "frequency_cm-1": 27, "speed_km_per_s": 2.9, "lifetime_ps": 17, "percent_of_heat": 3.5}, {"branch": 5, "at": "q = (1/9, 1/9, 0)", "equivalent_wavevectors": 6, "frequency_cm-1": 77, "speed_km_per_s": 5.3, "lifetime_ps": 9.5, "percent_of_heat": 2.8}, {"branch": 6, "at": "q = (2/9, 0, 1/5)", "equivalent_wavevectors": 12, "frequency_cm-1": 89, "speed_km_per_s": 4.5, "lifetime_ps": 7.1, "percent_of_heat": 2.6}, {"branch": 3, "at": "q = (0, 0, 1/5)", "equivalent_wavevectors": 2, "frequency_cm-1": 24, "speed_km_per_s": 3.7, "lifetime_ps": 43, "percent_of_heat": 2.4}, {"branch": 6, "at": "q = (2/9, 0, 0)", "equivalent_wavevectors": 6, "frequency_cm-1": 88, "speed_km_per_s": 5.1, "lifetime_ps": 8.7, "percent_of_heat": 2.1}], "heat_capacity_weighted_anharmonic_linewidth_percent_of_frequency": 2.8, "cubic_forces_at_classical_thermal_displacements_percent_of_harmonic": 20, "four_phonon_percent_of_heat_carrying_phonons_scattering": 9, "tunnelling_percent_of_conductivity": 9}, "structure": {"cell": {"a": 5.435, "c": 10.744}, "sites": [["Sr", "2b", 0, 0, 0], ["Bi", "2c", "1/3", "2/3", 0.25], ["Sb", "2d", "2/3", "1/3", 0.25], ["O", "12i", 0.0151, 0.3814, 0.6445]], "relaxed_in": "r²SCAN", "starting_structure": "a calculated one from the Alexandria database"}, "ground_state": {"method": "r²SCAN", "program": "dft", "energy_above_hull_meV_per_atom": 14, "magnetic_order": "none"}, "notes_on_the_results": {"notes": ["The conductivity would be 10% higher without four-phonon scattering, and 1% higher in the relaxation-time approximation.", "Our own correction for the longest sound waves, which phono3py's mesh samples poorly, gives 12% of the conductivity.", "The grains' walls are taken to scatter every phonon. The conductivity in grains includes 0.30 W/(m K) of tunnelling, which was calculated again with the walls' scattering added to the modes' widths. The values by axis within one grain include tunnelling.", "Tunnelling isn't calculated again for the mean values without four-phonon scattering and with one isotope of each element, but is held at 0.30 W/(m K).", "By the fitted force constants, the lowest optical mode at Γ is 56 cm⁻¹, moving the atoms mostly perpendicular to c, with 51% of its kinetic energy on Bi, 28% on Sb and 21% on O; and the lowest mode of the waves that double the cell, at A, is 37 cm⁻¹, moving the atoms mostly perpendicular to c, with 44% of its kinetic energy on Bi, 25% on Sb, 19% on O and 12% on Sr. Under 40 cm⁻¹ the fit can be off by tens of cm⁻¹, and can hide a weak instability. A mode can be low because its atoms are heavy, so these shares needn't show which atom is held most loosely.", "A separate calculation of its harmonic spectrum, by frozen waves, found no imaginary mode at its own wavevectors."]}, "run_times": {"this_property": ["Drawing of randomly displaced supercells: 2 s on 4 vCPUs (Intel Xeon).", "r²SCAN single point, 62 runs: from 7 s (54 atoms, 6 k-points) to 25 s (90 atoms, 2×2×2 k-mesh) on 16 vCPUs, summing to 13 min.", "r²SCAN single point, 20 runs: from 13 s (54 atoms, 3 k-points) to 24 s (72 atoms, 3 k-points) on 4 vCPUs (AMD EPYC), summing to 6.4 min.", "r²SCAN DFPT permittivity and Born charges with their ground state (18 atoms, 75 k-points, further k-points of its own for the field's response): 17 s on 16 vCPUs (AMD EPYC).", "phono3py and FourPhonon, phonon Boltzmann transport with three-phonon scattering and randomly sampled four-phonon processes, after a fit of force constants to given forces (18 atoms, 405 three-phonon q-points): 3.7 min on 16 vCPUs (Intel Xeon).", "Together these used 4.9 vCPU-hours."]}}